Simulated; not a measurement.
{"formula": "Mn6NiRh", "space_group": "P4/mmm", "property": "relaxed structure and formation energy", "method": {"name": "r²SCAN", "program": "dft", "known_error": "On magnetic metals in our tests, it missed measured formation enthalpies by 0.08 eV per atom and volumes by 2% on average. Its competing phases and elements may have used any of our builds. Put on one zero, their energies agreed within 0.13 meV per atom in nine of ten, but about one magnetic run in fifty ended in another state."}, "notes": ["The hull is built from a list of measured and predicted phases of these elements, in the same method. Most of those were relaxed by a learned potential and then loosely by DFT, which in a few left the potential's cell as it was.", "In our tests the cohesive energies of 22 transition metals missed by 0.4 eV per atom on average, and a compound carries its elements' errors in proportion.", "The states at the Fermi level are averaged over about 0.1 eV.", "A label such as Mn1 counts that element's sites, in the structure's order.", "The formation energy is relative to antiferromagnetic δ-Mn (lower in r²SCAN than its usual form), ferromagnetic fcc Ni and fcc Rh.", "Our list of phases has no other structure of this formula, so none was compared.", "A non-collinear magnetic order, of which none was calculated, may be lower.", "r²SCAN can give a metal moments that are too large, or that the real one lacks, and can choose the wrong order.", "r²SCAN's large moments on Mn made several metals' volumes over 5% too large in our tests."], "structure": {"cell": {"a": 3.813, "c": 7.385}, "sites": [["Mn", "1a", 0, 0, 0], ["Mn", "1b", 0, 0, 0.5], ["Mn", "4i", 0, 0.5, 0.2429], ["Ni", "1c", 0.5, 0.5, 0], ["Rh", "1d", 0.5, 0.5, 0.5]], "relaxed_in": "r²SCAN", "before_relaxation": {"source": "a guess, made by putting other elements into another crystal's structure, and relaxing or resizing it with learned potentials", "space_group": "P4/mmm", "cell": {"a": 3.955, "c": 7.249}, "sites": [["Mn", "1a", 0, 0, 0], ["Mn", "1b", 0, 0, 0.5], ["Mn", "4i", 0, 0.5, 0.2432], ["Ni", "1c", 0.5, 0.5, 0], ["Rh", "1d", 0.5, 0.5, 0.5]]}}, "values": {"formation_energy_eV_per_atom": -0.221, "energy_above_hull_meV_per_atom": 18, "cohesive_energy_eV_per_atom": 3.9, "band_gap_eV": 0.0, "states_at_fermi_level_per_eV_per_atom": 0.48, "unenhanced_sommerfeld_coefficient_mJ_per_K2_per_mol_of_atoms": 1.14, "density_g_per_cm3": 7.6, "volume_Å3_per_atom": 13.42, "magnetic_order": "ferrimagnetic", "kind_of_order_is_decided_in_this_method": true, "net_moment_μB_per_formula_unit": 7.02, "dimensions_of_bonding": 3, "is_polar": false, "nearest_neighbours_Å": {"Mn–Mn": 2.62, "Mn–Ni": 2.62, "Mn–Rh": 2.69}, "neighbours": {"Mn1": "8 Mn at 2.62 Å and 4 Ni at 2.70 Å [cuboctahedron]", "Mn2": "8 Mn at 2.69 Å and 4 Rh at 2.70 Å [cuboctahedron]", "Mn3": "8 Mn (2 at 2.62, 2 at 2.69 and 4 at 2.70 Å), 2 Ni at 2.62 Å and 2 Rh at 2.69 Å [cuboctahedron]", "Ni": "12 Mn (8 at 2.62 and 4 at 2.70 Å) [cuboctahedron]", "Rh": "12 Mn (8 at 2.69 and 4 at 2.70 Å) [cuboctahedron]"}, "shortest_distances_of_other_pairs_Å": {"Ni–Rh": 3.69, "Ni–Ni": 3.81, "Rh–Rh": 3.81}, "lowest_mixture_of_other_formulas": [{"formula": "Mn3Rh", "space_group": "Pm-3m", "share_of_atoms": 0.5, "formation_energy_eV_per_atom": -0.331, "structure_is_from": "the Materials Project"}, {"formula": "Mn3Ni2", "space_group": "P4/mmm", "share_of_atoms": 0.312, "formation_energy_eV_per_atom": -0.235, "structure_is_by_analogy": true}, {"formula": "Mn", "share_of_atoms": 0.188}], "energy_above_that_mixture_meV_per_atom": 18}, "notes_on_the_results": {"notes": ["DFT reaches this structure both by itself and after a learned potential has taken the relaxation's first steps. No distortion of lower symmetry was looked for, except any that an order of spins or orbitals brings, so the crystal may be unstable against one.", "The relaxed crystal is itself among the listed phases, one built by analogy with a form of Mn₆RhPt."]}, "run_times": {"relaxation_and_ground_state": ["The learned potential PET-OMat, first guess at the structure, which DFT may not use (8 atoms): 6 s on 4 vCPUs (Intel Xeon).", "r²SCAN single point, 33 runs (spin-polarised): from 7 s (8 atoms, 100 k-points) to 2.0 min (16 atoms, 128 k-points, light settings) on 4 vCPUs (Intel Xeon), summing to 15 min.", "r²SCAN single point, 7 runs (spin-polarised): from 8 s (16 atoms, 150 k-points, light settings) to 31 s (16 atoms, 128 k-points, light settings) on 16 vCPUs, summing to 2.5 min.", "r²SCAN relaxation, 11 runs (8 atoms, spin-polarised): from 6 s (360 k-points, 5 steps) to 40 s (360 k-points, 10 steps) on 16 vCPUs, summing to 3.7 min.", "r²SCAN relaxation, 2 runs (8 atoms, spin-polarised): 32 s (150 k-points, 4 steps) and 52 s (128 k-points, 8 steps) on 4 vCPUs (Intel Xeon).", "r²SCAN single point with band energies (8 atoms, 810 k-points, bands at 205 k-points, spin-polarised): 17 s on 16 vCPUs (Intel Xeon).", "Together these used 2.8 vCPU-hours."]}}